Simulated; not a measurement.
{"formula": "BaCeMoN4", "space_group": "P2_1/m", "property": "band gap", "method": {"name": "HSE06, without phonons or spin–orbit coupling, but for the values that name the coupling", "program": "dft", "known_error": "In our three tests on gaps that end in an empty f level, HSE06 without spin–orbit coupling lay 0 to 1.1 eV above the measured optical gap."}, "notes": ["HSE06's band edges were sought on its k-mesh, at points where the ground state's bands lie at or near their edges, and where its own levels pointed to a narrower gap. So a place that symmetry doesn't fix is usually taken from those bands, and is only rough.", "Coordinates of k are in the reciprocal axes of the conventional cell."], "values": {"band_gap_eV": 2.27, "gap_type": "indirect, but nearly direct", "valence_top_at": "zone-boundary point k = (0.5, 0, 0)", "conduction_bottom_at": "zone-boundary point k = (0.5, 0, −0.5)", "least_direct_gap_eV": 2.28, "least_direct_gap_at": "near k = (0.48, 0, −0.1)", "band_gap_with_spin_orbit_eV": 2.2}, "structure": {"cell": {"a": 6.076, "b": 5.956, "c": 7.424, "beta": 107.63}, "sites": [["Ba", "2e", 0.2121, 0.25, 0.4294], ["Ce", "2e", 0.2952, 0.25, 0.9544], ["Mo", "2e", 0.7552, 0.25, 0.8327], ["N", "2e", 0.9514, 0.25, 0.684], ["N", "2e", 0.9612, 0.25, 0.0654], ["N", "4f", 0.4494, 0.5087, 0.1919]], "relaxed_in": "r²SCAN", "starting_structure": "a calculated one from the Alexandria database"}, "ground_state": {"method": "r²SCAN", "program": "dft", "energy_above_hull_meV_per_atom": 39, "band_gap_eV": 1.32, "magnetic_order": "none"}, "notes_on_the_results": {"notes": ["The gap with spin–orbit coupling is HSE06's, less the 0.07 eV that the coupling takes from the gap in r²SCAN on this structure."]}, "run_times": {"this_property": ["HSE06 single point with band energies (14 atoms, 80 k-points, bands at 9 k-points): 6.4 min on 16 vCPUs (Intel Xeon).", "r²SCAN+SOC single point with band energies (14 atoms, 36 k-points, with a search for the band edges over many further k-points): 22 s on 16 vCPUs (Intel Xeon).", "Together these used 1.8 vCPU-hours.", "Of these, the runs added for a study of the band edges with spin–orbit coupling (methods run: r²SCAN+SOC) used 5.9 vCPU-minutes.", "A calculation may also rest on runs that weren't added for it."]}}